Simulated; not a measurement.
{"formula": "Li4NiRhO6", "space_group": "C2", "property": "band gap", "method": {"name": "HSE06, without phonons or spin–orbit coupling", "program": "dft", "known_error": "In our one test on a magnet of a 4d or 5d metal HSE06's gap was about 2 eV wider than the measured one, and in 44 magnetic insulators of 3d metals it missed by 0.7 eV on average."}, "notes": ["If this gap lies between the filled and the empty d levels of Ni, HSE06 may overstate it, since in pyrite it sets such levels over 1 eV farther apart than GW does (Zhang and Jiang, 2021, Front. Chem. 9, 747972).", "An atomic sphere holds only a third to three quarters of a 4d or 5d ion's spin.", "Coordinates of k are in the reciprocal axes of the conventional cell.", "The remaining notes are on the crystal's structure and ground state.", "r²SCAN+U can choose the wrong magnetic order, or give one to a crystal that really has none."], "caution": "Some of these results are doubtful; see the notes after them.", "values": {"band_gap_eV": 1.31, "gap_type": "direct", "valence_top_at": "zone-boundary point k = (0, 1, 0)", "conduction_bottom_at": "zone-boundary point k = (0, 1, 0)", "least_direct_gap_eV": 1.31, "sizes_of_the_largest_moments_within_atomic_spheres_μB": {"Rh": 0.56, "O": 0.12}}, "structure": {"cell": {"a": 5.016, "b": 8.582, "c": 5, "beta": 109.9}, "sites": [["Li", "2a", 0, 0, 0], ["Li", "2a", 0, 0.3219, 0], ["Li", "2a", 0, 0.6642, 0], ["Li", "2b", 0, 0.1543, 0.5], ["Ni", "2b", 0, 0.8263, 0.5], ["Rh", "2b", 0, 0.489, 0.5], ["O", "4c", 0.2256, 0.6655, 0.7296], ["O", "4c", 0.2606, 0.4792, 0.2687], ["O", "4c", 0.2363, 0.8343, 0.2761]], "relaxed_in": "r²SCAN+U (U = 2.4 eV on Ni)", "starting_structure": "a calculated one from the Open Quantum Materials Database"}, "ground_state": {"method": "r²SCAN+U", "program": "dft", "energy_above_hull_meV_per_atom": 5, "band_gap_eV": 0.0, "magnetic_order": "ferromagnetic", "kind_of_order_is_decided_in_this_method": false}, "notes_on_the_results": {"notes": ["Both edges belong to the minority spin.", "HSE06 can hold up moments and open a false gap in a compound of a 4d or 5d metal that is really a metal, as many ruthenates and molybdates are.", "The structure was relaxed as a metal's, since r²SCAN+U leaves it no gap.", "The remaining notes are on the crystal's structure and ground state.", "The magnetic order is undecided, since the lowest states are too close to rank with confidence.", "The crystal comes out as a metal with its U, which suits insulators: a U favours moments, and an order of charges or orbitals that would open a gap can be missed.", "The ground state leaves out spin–orbit coupling, which is strong on Rh, and can change or remove the moments, and with them the order and any gap."]}, "run_times": {"this_property": ["HSE06 single point with band energies, 2 runs (12 atoms, 180 k-points, spin-polarised): 66 s (bands at 5 k-points) and 1.8 min (bands at 9 k-points) on 16 vCPUs (Intel Xeon)."]}}